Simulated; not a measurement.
{"material": "amorphous SiO₂/largely crystalline HfO₂ with an oxide layer of W", "family": "dipole layers between amorphous silica and largely crystalline hafnia", "design": {"dopant": "W", "codopant": null, "share": 50}, "added_cations_1e14_per_cm2": {"W": 7.26}, "method": "Learned potentials made this structure. NEP89 quenched the two films, and PET-MAD relaxed them, and then, with every mass set to 25 u, melted the middle of the stack at 5000 K, held it at 3200 K for 4.5 ps, cooled it to 1400 K in 9 ps and then to 100 K, and relaxed it. r²SCAN at 500 eV (PAW, Γ point, dipole correction) then relaxed it for up to 12 steps, towards 0.12 eV/Å. Atoms tagged 0 stayed where the potentials put them, and those tagged 2 moved as one body. The undoped stacks' and crystalline oxides' values were calculated beforehand in the DFT code, with the same PAW files. A threshold shift is the vacuum step of a blank, which is the same stack with a layer of HfO₂, less this stack's.", "check_against_measurements": "This method missed its check: for six elements, differences between mean shifts were 0.32 V off, where 0.25 was allowed and predicting no change gives 0.44. That supports a large change's direction, and not its size. The other quantities are unchecked. No measured shift was compared for W.", "limits": "There is no silicon channel, gate metal or fixed charge, and the layer was put at the interface by hand. The potentials have no explicit long-range electrostatics. PET-MAD's energies favour large dipoles more than r²SCAN's do, so it probably exaggerates differences between layers. The slab's free faces can set its gap. The melt's height is fixed by an assumed volume for each oxide, which the added thickness mostly repeats.", "note": "This is one small glass. Its step scatters from glass to glass by 0.6 to 1.2 V, depending on the layer, so only the mean of many is a prediction. A state's shares are as the DFT code divides it among the atoms, and another division would give other shares.", "zero_of_the_shifts": "The blank only adds HfO₂ to HfO₂, which should shift nothing, yet its vacuum step lies 0.26 ± 0.05 V from that of the stack with no layer, for an unknown cause. So the zero of these shifts is unsure by about that much, and those from the blank were mostly more negative than the measured ones. This layer's mean shift is negative from the blank and positive from the stack with no layer, so the calculation doesn't show which way it moves a threshold.", "threshold_shift_of_all_cells_V": {"mean": -0.239, "standard_error": 0.08, "cells": 127, "mean_from_the_stack_with_no_layer": 0.022}, "r2SCAN": {"vacuum_step_hafnia_less_silica_eV": -1.628, "slab_gap_eV": 2.952, "highest_filled_state_shares": {"O": 0.95, "Si": 0.0, "Hf": 0.04, "W": 0.01}, "lowest_empty_state_shares": {"O": 0.39, "Si": 0.0, "Hf": 0.02, "W": 0.59}, "threshold_shift_V": -0.062, "largest_force_left_eV_per_angstrom": 1.15, "dopants": {"W": {"effective_coordination_number": 4.12, "oxygen_bond_angstrom": 1.806, "share_of_its_oxygens_on_Si": 0.07, "share_of_its_oxygens_on_Hf": 0.32}}, "Si_O_Si_bridges": 47, "oxygens_on_one_Si": 2, "O_O_bonds": 0}, "structure_from_the_learned_potentials": {"cell_angstrom": [10.5, 10.5, 31.0], "elements": "O O O O O O O O O Si O O Si Si O Si Si Si O O O O O O O Si O O O O O Si O O O O O O O O O O Si Si Si O Si O O O Si O O O Si Si O O Si Si Si O Si O Si Si O O Si O Si Si O Hf O O O O O O O Hf Hf O O O Hf Hf O Hf O O O Hf Hf O Hf O O O Hf O O O O O O Hf O O O O Hf O O Hf O Hf Hf O O O O Hf O Hf O O O O O Hf O Hf Hf O Hf Hf O Hf O Hf O O O W O O W O O O W W O O W O O O W O O O W O O O O O O O O O W O", "tags": "10010001001010111010110111011000110111100011001000000010111011111011000022212112122111212112221111111212121121222111112212211211122222122122212211111111111111111111111111111111", "positions_angstrom": [[2.44, 2.597, 10.366], [7.977, 2.748, 7.003], [0.426, 9.484, 7.585], [2.849, 9.531, 12.612], [2.584, 2.646, 5.875], [4.185, 0.449, 6.336], [9.515, 9.741, 5.398], [1.539, 5.723, 9.97], [2.039, 4.202, 7.902], [7.746, 1.691, 8.198], [0.229, 9.871, 12.373], [6.371, 1.012, 7.742], [2.642, 1.176, 9.591], [0.568, 9.525, 5.959], [7.004, 5.57, 18.16], [5.28, 4.959, 9.82], [1.394, 5.84, 11.586], [9.56, 9.828, 8.373], [6.422, 9.967, 10.367], [1.297, 8.131, 5.461], [8.487, 6.176, 10.259], [4.172, 0.674, 9.756], [8.597, 4.931, 5.761], [8.712, 8.298, 11.932], [7.469, 1.952, 9.789], [2.381, 2.9, 11.983], [0.085, 3.268, 6.373], [0.56, 2.459, 18.15], [5.505, 5.93, 11.113], [8.351, 9.051, 7.617], [9.152, 0.88, 8.203], [5.559, 10.349, 6.994], [3.863, 2.955, 12.688], [10.382, 6.275, 12.03], [2.138, 6.81, 7.637], [1.749, 0.116, 10.432], [9.723, 9.445, 9.908], [5.923, 1.432, 11.892], [1.702, 4.35, 12.196], [9.245, 4.48, 8.345], [2.243, 1.184, 8.028], [7.773, 6.522, 7.712], [8.834, 6.707, 11.747], [3.58, 8.196, 11.984], [9.147, 3.828, 6.837], [1.614, 5.299, 5.578], [5.294, 2.911, 11.935], [8.038, 7.598, 5.376], [1.598, 0.23, 5.626], [6.657, 4.666, 8.972], [1.607, 3.85, 6.383], [4.051, 5.562, 8.895], [10.165, 6.702, 6.741], [6.602, 9.758, 5.855], [7.073, 0.845, 10.932], [1.216, 6.734, 6.302], [1.723, 1.553, 12.641], [4.983, 7.805, 12.738], [4.939, 9.736, 9.749], [2.69, 1.112, 6.458], [5.901, 6.442, 12.621], [2.5, 6.981, 11.972], [9.406, 9.66, 11.48], [4.052, 8.605, 10.474], [1.664, 0.022, 12.063], [8.066, 5.465, 8.893], [4.977, 3.507, 10.461], [8.423, 0.423, 11.706], [8.619, 6.443, 6.34], [5.19, 9.317, 8.226], [2.451, 5.576, 8.65], [8.099, 9.102, 6.006], [5.543, 3.982, 23.807], [4.074, 7.483, 25.194], [2.778, 2.236, 25.569], [4.672, 0.433, 20.099], [5.22, 9.232, 25.62], [5.527, 5.665, 14.002], [1.92, 5.733, 21.941], [8.073, 3.984, 23.617], [9.749, 7.507, 19.916], [6.66, 5.732, 24.098], [1.409, 2.235, 24.094], [1.663, 2.269, 21.944], [6.929, 5.717, 21.892], [1.613, 9.174, 21.888], [1.41, 9.234, 24.092], [0.27, 5.71, 20.024], [10.471, 2.232, 25.621], [3.109, 0.475, 21.478], [7.183, 0.775, 19.726], [2.779, 9.237, 25.567], [2.777, 5.738, 25.568], [4.073, 0.482, 25.197], [8.364, 3.932, 21.531], [4.153, 2.242, 21.703], [2.93, 3.917, 21.501], [1.048, 0.038, 15.47], [0.448, 2.985, 15.428], [2.632, 1.625, 16.793], [5.558, 9.038, 20.324], [2.824, 7.484, 23.61], [8.27, 3.04, 17.751], [5.218, 5.732, 25.62], [1.013, 7.702, 15.684], [8.028, 5.735, 25.574], [7.007, 3.848, 20.067], [5.606, 2.314, 20.289], [0.293, 3.985, 23.808], [6.906, 9.345, 21.889], [0.294, 7.485, 23.807], [10.472, 9.234, 25.62], [9.324, 7.484, 25.2], [8.466, 9.175, 18.142], [9.509, 5.75, 21.666], [6.035, 5.715, 20.032], [9.47, 9.34, 21.582], [0.472, 9.193, 20.102], [4.072, 3.982, 25.198], [8.074, 0.484, 23.615], [9.482, 2.144, 21.729], [8.03, 2.236, 25.575], [8.075, 7.483, 23.616], [0.449, 2.272, 20.21], [4.548, 4.345, 20.389], [6.661, 2.234, 24.1], [4.116, 9.186, 21.755], [6.893, 2.156, 21.961], [7.026, 7.557, 20.038], [2.823, 0.484, 23.611], [5.545, 0.484, 23.808], [9.326, 0.483, 25.198], [0.295, 0.484, 23.804], [1.409, 5.736, 24.094], [2.891, 7.534, 21.49], [5.22, 2.233, 25.624], [6.661, 9.234, 24.097], [8.31, 0.522, 21.475], [5.547, 7.483, 23.806], [9.323, 3.983, 25.201], [8.029, 9.236, 25.572], [8.411, 7.541, 21.467], [2.821, 3.984, 23.613], [10.471, 5.734, 25.622], [1.685, 0.501, 20.071], [0.781, 1.746, 16.533], [7.551, 6.299, 12.708], [9.657, 0.565, 19.642], [7.761, 3.769, 14.05], [3.198, 3.954, 16.246], [4.981, 2.542, 18.21], [1.691, 7.438, 19.917], [1.675, 9.098, 16.381], [4.357, 2.507, 16.559], [5.496, 3.568, 15.596], [2.892, 6.082, 14.574], [4.222, 5.37, 15.367], [9.914, 5.477, 18.031], [9.701, 3.922, 20.03], [6.782, 0.461, 17.127], [8.395, 4.735, 17.412], [5.41, 9.009, 18.233], [9.184, 3.894, 13.13], [4.619, 6.403, 16.677], [8.328, 0.362, 18.113], [6.449, 3.744, 12.694], [4.549, 7.137, 20.388], [8.172, 4.894, 15.602], [1.676, 4.022, 19.979], [4.798, 0.892, 15.735], [1.011, 9.276, 18.026], [7.825, 2.181, 14.651], [9.576, 0.826, 16.862], [6.216, 8.752, 15.511], [5.35, 9.727, 16.583], [3.519, 9.133, 16.318]]}, "structure_after_r2SCAN": {"cell_angstrom": [10.5, 10.5, 31.0], "elements": "O O O O O O O O O Si O O Si Si O Si Si Si O O O O O O O Si O O O O O Si O O O O O O O O O O Si Si Si O Si O O O Si O O O Si Si O O Si Si Si O Si O Si Si O O Si O Si Si O Hf O O O O O O O Hf Hf O O O Hf Hf O Hf O O O Hf Hf O Hf O O O Hf O O O O O O Hf O O O O Hf O O Hf O Hf Hf O O O O Hf O Hf O O O O O Hf O Hf Hf O Hf Hf O Hf O Hf O O O W O O W O O O W W O O W O O O W O O O W O O O O O O O O O W O", "tags": "10010001001010111010110111011000110111100011001000000010111011111011000022212112122111212112221111111212121121222111112212211211122222122122212211111111111111111111111111111111", "positions_angstrom": [[2.416, 2.603, 10.359], [7.977, 2.748, 7.003], [0.426, 9.484, 7.585], [2.831, 9.528, 12.602], [2.584, 2.646, 5.875], [4.185, 0.449, 6.336], [9.515, 9.741, 5.398], [1.548, 5.711, 9.975], [2.039, 4.202, 7.902], [7.746, 1.691, 8.198], [0.218, 9.876, 12.339], [6.371, 1.012, 7.742], [2.632, 1.184, 9.588], [0.568, 9.525, 5.959], [7.568, 5.684, 17.829], [5.271, 4.95, 9.802], [1.402, 5.84, 11.584], [9.56, 9.828, 8.373], [6.399, 9.962, 10.378], [1.297, 8.131, 5.461], [8.489, 6.201, 10.244], [4.163, 0.682, 9.764], [8.597, 4.931, 5.761], [8.701, 8.284, 11.963], [7.462, 1.948, 9.79], [2.379, 2.902, 11.967], [0.085, 3.268, 6.373], [0.47, 2.315, 17.633], [5.474, 5.912, 11.112], [8.351, 9.051, 7.617], [9.152, 0.88, 8.203], [5.559, 10.349, 6.994], [3.869, 2.949, 12.666], [10.398, 6.295, 12.014], [2.138, 6.81, 7.637], [1.734, 0.126, 10.42], [9.692, 9.413, 9.904], [5.928, 1.445, 11.9], [1.732, 4.365, 12.22], [9.245, 4.48, 8.345], [2.243, 1.184, 8.028], [7.773, 6.522, 7.712], [8.847, 6.701, 11.734], [3.57, 8.198, 11.966], [9.147, 3.828, 6.837], [1.614, 5.299, 5.578], [5.273, 2.911, 11.856], [8.038, 7.598, 5.376], [1.598, 0.23, 5.626], [6.657, 4.666, 8.972], [1.607, 3.85, 6.383], [4.051, 5.562, 8.895], [10.165, 6.702, 6.741], [6.602, 9.758, 5.855], [7.062, 0.839, 10.927], [1.216, 6.734, 6.302], [1.726, 1.557, 12.639], [4.976, 7.794, 12.697], [4.922, 9.742, 9.744], [2.69, 1.112, 6.458], [5.889, 6.433, 12.611], [2.506, 6.973, 11.982], [9.384, 9.643, 11.475], [4.024, 8.607, 10.455], [1.653, 0.028, 12.046], [8.066, 5.465, 8.893], [4.925, 3.483, 10.384], [8.403, 0.403, 11.703], [8.619, 6.443, 6.34], [5.19, 9.317, 8.226], [2.451, 5.576, 8.65], [8.099, 9.102, 6.006], [5.387, 3.915, 23.255], [3.917, 7.416, 24.643], [2.622, 2.169, 25.018], [4.507, 0.365, 19.613], [5.064, 9.165, 25.068], [5.562, 5.714, 14.053], [1.743, 5.668, 21.358], [7.916, 3.917, 23.065], [9.621, 7.393, 19.38], [6.504, 5.665, 23.546], [1.253, 2.168, 23.543], [1.506, 2.203, 21.409], [6.793, 5.642, 21.27], [1.455, 9.105, 21.353], [1.254, 9.167, 23.54], [0.234, 5.65, 19.568], [10.315, 2.165, 25.069], [2.939, 0.406, 20.944], [7.015, 0.614, 19.185], [2.622, 9.17, 25.015], [2.62, 5.671, 25.017], [3.917, 0.415, 24.645], [8.162, 3.911, 20.938], [3.989, 2.178, 21.192], [2.81, 3.851, 20.954], [0.875, 0.002, 14.941], [0.162, 3.013, 14.986], [2.454, 1.639, 16.108], [5.402, 8.979, 19.838], [2.667, 7.417, 23.058], [8.343, 3.062, 17.18], [5.062, 5.665, 25.068], [0.78, 7.68, 15.065], [7.871, 5.668, 25.022], [6.817, 3.765, 19.442], [5.431, 2.259, 19.777], [0.137, 3.918, 23.256], [6.748, 9.285, 21.377], [0.138, 7.418, 23.255], [10.315, 9.167, 25.068], [9.168, 7.417, 24.648], [8.359, 9.047, 17.58], [9.367, 5.67, 21.16], [5.884, 5.664, 19.267], [9.304, 9.26, 21.011], [0.318, 9.111, 19.564], [3.916, 3.914, 24.646], [7.917, 0.417, 23.064], [9.303, 2.095, 21.156], [7.873, 2.169, 25.023], [7.918, 7.416, 23.064], [0.287, 2.213, 19.699], [4.422, 4.265, 19.835], [6.504, 2.167, 23.548], [3.958, 9.124, 21.254], [6.73, 2.094, 21.404], [6.857, 7.525, 19.488], [2.667, 0.417, 23.059], [5.389, 0.417, 23.256], [9.17, 0.416, 24.647], [0.138, 0.417, 23.252], [1.252, 5.668, 23.542], [2.77, 7.474, 20.948], [5.064, 2.166, 25.073], [6.505, 9.166, 23.545], [8.154, 0.444, 20.933], [5.391, 7.416, 23.255], [9.167, 3.916, 24.65], [7.873, 9.169, 25.021], [8.247, 7.424, 20.907], [2.664, 3.917, 23.062], [10.314, 5.667, 25.07], [1.503, 0.43, 19.545], [0.579, 1.698, 15.984], [7.554, 6.249, 12.683], [9.487, 0.488, 19.089], [7.908, 3.882, 13.636], [3.14, 3.949, 15.7], [4.694, 2.285, 17.716], [1.584, 7.422, 19.372], [1.484, 9.031, 15.808], [4.232, 2.376, 16.022], [5.507, 3.532, 15.4], [3.244, 6.532, 14.988], [4.398, 5.405, 15.522], [10.39, 5.341, 17.464], [9.538, 3.905, 19.456], [6.632, 0.352, 16.596], [8.757, 4.731, 16.929], [5.181, 8.969, 17.739], [9.2, 3.886, 12.507], [4.864, 5.872, 17.182], [8.183, 0.228, 17.584], [6.401, 3.857, 12.511], [4.426, 7.066, 19.879], [8.387, 5.006, 15.13], [1.552, 3.89, 19.452], [4.691, 0.814, 15.164], [0.844, 9.202, 17.457], [7.916, 2.304, 14.257], [9.403, 0.747, 16.323], [6.036, 8.56, 15.115], [5.179, 9.642, 16.09], [3.336, 9.116, 15.792]]}, "run_times": ["melt and quench of 2 cells with the learned potential PET-MAD, 64 runs (176 atoms): 2,266 to 5,828 s each on 4 vCPUs (AMD EPYC, Intel Xeon).", "r²SCAN relaxation, 126 runs (176 atoms): 113 to 816 s each on 16 vCPUs (AMD EPYC, Intel Xeon).", "HSE06 single point, 4 runs (176 atoms): 574 to 992 s each on 16 vCPUs (AMD EPYC, Intel Xeon).", "r²SCAN relaxation (176 atoms): 554 s on 16 vCPUs (AMD EPYC)."]}